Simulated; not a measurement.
{"formula": "TaMn2Pt9", "space_group": "P4/mmm", "property": "plasma frequency and Fermi velocity", "method": {"name": "r²SCAN", "program": "The DFT code and BoltzTraP2 26.3.1", "known_error": "In our tests on 28 metals, its plasma frequencies missed the measured ones by 13% in the median and were mostly too high, most of all in the magnets Fe and FeSn, at 1.7 and 2.6 times the measured."}, "notes": ["BoltzTraP2 interpolated the bands from 702 irreducible k-points. The sums over the Fermi surface are at 300 K, without spin–orbit coupling. The plasma frequency is Drude's, unscreened. All electrons are taken to have one mean free path λ, which isn't calculated. Correlations that make electrons heavier are left out.", "These are the figures of the magnetic order that is given, and can change much with that order.", "The remaining notes are on the crystal's structure and ground state.", "r²SCAN can give a metal moments that are too large, or that the real one lacks, and can choose the wrong order."], "caution": "The crystal's structure or ground state is in some doubt; see the notes after the results.", "structure": {"cell": {"a": 3.936, "c": 11.784}, "sites": [["Ta", "1a", 0, 0, 0], ["Mn", "2g", 0, 0, 0.3386], ["Pt", "1c", 0.5, 0.5, 0], ["Pt", "2e", 0, 0.5, 0.5], ["Pt", "2h", 0.5, 0.5, 0.3326], ["Pt", "4i", 0, 0.5, 0.1648]], "relaxed_in": "r²SCAN", "starting_structure": "a calculated one from the Alexandria database"}, "values": {"plasma_frequency_eV": 3.99, "rms_fermi_velocity_1e5_m_per_s": 3.62, "resistivity_times_mean_free_path_1e-16_ohm_m2": 12.8, "lowest_plasma_frequency_eV": 3.39, "highest_plasma_frequency_eV": 4.26, "resistivity_times_mean_free_path_along_best_axis_1e-16_ohm_m2": 11.5, "resistivity_times_mean_free_path_along_worst_axis_1e-16_ohm_m2": 16.7, "spin_polarisation_of_current_percent": 6}, "ground_state": {"method": "r²SCAN", "program": "dft", "energy_above_hull_meV_per_atom": 16, "magnetic_order": "ferromagnetic", "kind_of_order_is_decided_in_this_method": false}, "notes_on_the_results": {"notes": ["The plasma frequency is 4.26 eV in the ab plane and 3.39 along c, with a root mean square of 3.99.", "The resistivity times λ is 11.5 × 10⁻¹⁶ Ω m² in the ab plane and 16.7 along c, with a harmonic mean of 12.8.", "The mean plasma frequency is 2.90 eV for the majority spin and 2.75 eV for the minority spin, which add in squares. In these sums the two spins have 0.43 and 0.28 states per eV and atom, with root-mean-square velocities of 3.38 and 3.98 × 10⁵ m/s. With one relaxation time, the current's spin polarisation is 6%, in favour of the majority spin.", "The remaining notes are on the crystal's structure and ground state.", "The magnetic order is undecided, since the lowest states are too close to rank with confidence."]}, "run_times": {"this_property": ["r²SCAN single point with band energies, 8 runs (12 atoms, 648 k-points, spin-polarised): from 23 s (bands at 56 k-points) to 55 s (bands at 320 k-points) on 16 vCPUs (AMD EPYC), summing to 5.3 min.", "BoltzTraP2, band interpolation and Boltzmann transport, 4 runs (12 atoms): from 7 s (18 bands, 56 irreducible k-points) to 13 s (19 bands, 702 irreducible k-points) on 4 vCPUs (AMD EPYC), summing to 36 s.", "Together these used 88 vCPU-minutes."]}}